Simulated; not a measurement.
{"material": "amorphous SiO₂/largely crystalline HfO₂ with an oxide layer of 75% Sr and 25% Sn", "family": "dipole layers between amorphous silica and largely crystalline hafnia", "design": {"dopant": "Sr", "codopant": "Sn", "share": 25}, "added_cations_1e14_per_cm2": {"Sn": 1.81, "Sr": 5.44}, "method": "Learned potentials made this structure. NEP89 quenched the two films, and PET-MAD relaxed them, and then, with every mass set to 25 u, melted the middle of the stack at 5000 K, held it at 3200 K for 4.5 ps, cooled it to 1400 K in 9 ps and then to 100 K, and relaxed it. r²SCAN at 500 eV (PAW, Γ point, dipole correction) then relaxed it for up to 12 steps, towards 0.12 eV/Å. Atoms tagged 0 stayed where the potentials put them, and those tagged 2 moved as one body. The undoped stacks' and crystalline oxides' values were calculated beforehand in the DFT code, with the same PAW files. A threshold shift is the vacuum step of a blank, which is the same stack with a layer of HfO₂, less this stack's.", "check_against_measurements": "This method missed its check: for six elements, differences between mean shifts were 0.32 V off, where 0.25 was allowed and predicting no change gives 0.44. That supports a large change's direction, and not its size. The other quantities are unchecked. No measured shift was compared for Sn. Measured with Sr alone, in other stacks: the most negative of five caps of unknown dose (Kirsch et al., Applied Physics Letters, 2008), whose shifts were 0.25 to 0.6 V in size (Sivasubramani et al., VLSI Symposium 2007).", "limits": "There is no silicon channel, gate metal or fixed charge, and the layer was put at the interface by hand. The potentials have no explicit long-range electrostatics. PET-MAD's energies favour large dipoles more than r²SCAN's do, so it probably exaggerates differences between layers. The slab's free faces can set its gap. The melt's height is fixed by an assumed volume for each oxide, which the added thickness mostly repeats.", "note": "This is one small glass. Its step scatters from glass to glass by 0.6 to 1.2 V, depending on the layer, so only the mean of many is a prediction. A state's shares are as the DFT code divides it among the atoms, and another division would give other shares.", "zero_of_the_shifts": "The blank only adds HfO₂ to HfO₂, which should shift nothing, yet its vacuum step lies 0.26 ± 0.05 V from that of the stack with no layer, for an unknown cause. So the zero of these shifts is unsure by about that much, and those from the blank were mostly more negative than the measured ones.", "threshold_shift_of_all_cells_V": {"mean": -0.89, "standard_error": 0.088, "cells": 121, "mean_from_the_stack_with_no_layer": -0.623}, "r2SCAN": {"vacuum_step_hafnia_less_silica_eV": -0.042, "slab_gap_eV": 3.374, "highest_filled_state_shares": {"O": 0.94, "Si": 0.0, "Hf": 0.06, "Sr": 0.0, "Sn": 0.0}, "lowest_empty_state_shares": {"O": 0.62, "Si": 0.1, "Hf": 0.05, "Sr": 0.08, "Sn": 0.15}, "threshold_shift_V": -1.55, "largest_force_left_eV_per_angstrom": 0.109, "dopants": {"Sn": {"effective_coordination_number": 5.76, "oxygen_bond_angstrom": 2.067, "share_of_its_oxygens_on_Si": 0.55, "share_of_its_oxygens_on_Hf": 0.45}, "Sr": {"effective_coordination_number": 5.6, "oxygen_bond_angstrom": 2.589, "share_of_its_oxygens_on_Si": 0.59, "share_of_its_oxygens_on_Hf": 0.59}}, "Si_O_Si_bridges": 40, "oxygens_on_one_Si": 16, "O_O_bonds": 0}, "structure_from_the_learned_potentials": {"cell_angstrom": [10.5, 10.5, 29.0], "elements": "O O O Si O Si O Si O O O Si Si O Si O Si O O Si O O O Si Si O O O Si Si O Si O Si O Si O Si O Si O O Si O Si O O O O Si O O O O O O O O O O Si O Si O Si O O O O O Si O O O O O Hf O Hf Hf Hf Hf O O O O Hf O O Hf O O Hf O O Hf O O Hf O O O Hf O O O O Hf O Hf Hf O O O Hf O Hf O Hf O Hf O O Hf O O O O O O O O O O Hf Hf O Hf O Hf O O Hf O O Sr O Sr O O Sn Sr O Sn O Sr O O O Sr Sr O", "tags": "000101100101110000010110110111000110101010011011010010101100001101010001111121112211212122222212221121112121221222111212111222212112112122122112111111111111111111", "positions_angstrom": [[5.747, 2.725, 7.575], [1.735, 3.892, 5.606], [0.318, 4.396, 7.752], [6.319, 3.005, 9.058], [6.294, 5.914, 7.435], [4.676, 9.659, 15.307], [0.66, 3.744, 10.252], [0.259, 4.372, 6.125], [9.318, 0.576, 5.344], [8.426, 8.341, 10.313], [5.131, 6.697, 5.339], [9.476, 8.043, 13.855], [0.472, 5.043, 9.269], [8.602, 2.706, 14.073], [8.843, 1.992, 6.004], [10.344, 5.91, 5.722], [7.461, 5.685, 8.537], [9.013, 8.357, 5.984], [1.593, 8.544, 7.708], [6.859, 7.919, 10.405], [6.5, 4.325, 5.384], [5.758, 8.926, 9.646], [0.387, 1.957, 12.385], [5.953, 2.95, 5.986], [1.718, 7.821, 9.172], [0.305, 3.177, 17.582], [3.918, 0.04, 8.571], [8.9, 3.424, 11.532], [9.757, 7.485, 10.748], [4.334, 8.977, 8.849], [9.634, 3.344, 5.514], [9.035, 6.769, 6.186], [1.346, 0.962, 8.377], [7.93, 3.596, 12.85], [5.88, 9.664, 16.435], [6.416, 5.857, 5.805], [0.544, 8.307, 10.169], [2.049, 9.017, 6.226], [6.709, 1.681, 9.967], [10.226, 0.905, 8.408], [4.704, 3.609, 14.695], [4.352, 7.884, 7.678], [3.193, 3.701, 6.334], [1.682, 6.184, 9.114], [4.252, 5.148, 14.562], [0.735, 9.336, 5.368], [3.135, 8.398, 9.852], [2.744, 5.363, 14.994], [9.304, 1.963, 7.573], [5.694, 2.226, 11.201], [8.743, 6.346, 7.759], [9.842, 10.011, 7.681], [9.835, 5.978, 10.073], [4.4, 3.028, 5.421], [6.868, 6.422, 9.828], [3.531, 5.275, 6.815], [5.197, 3.471, 10.184], [4.365, 0.76, 15.009], [7.236, 1.981, 5.669], [2.794, 10.474, 6.333], [9.833, 9.723, 6.081], [7.792, 6.409, 5.231], [10.221, 2.592, 11.031], [4.546, 1.26, 11.753], [3.943, 6.858, 6.441], [9.918, 1.366, 9.96], [7.516, 4.09, 8.854], [9.816, 7.44, 12.364], [2.828, 7.73, 5.628], [3.059, 2.506, 7.456], [2.815, 0.906, 7.686], [6.29, 7.916, 11.89], [5.591, 8.003, 20.122], [5.464, 0.274, 19.774], [5.965, 2.782, 20.09], [9.393, 8.094, 20.182], [0.454, 5.54, 23.339], [1.377, 1.313, 14.976], [5.351, 9.224, 18.399], [0.605, 9.626, 19.504], [2.205, 8.205, 22.234], [7.453, 5.541, 23.339], [7.019, 4.294, 17.267], [2.08, 5.394, 19.938], [7.454, 6.793, 21.755], [7.174, 7.177, 17.56], [9.203, 8.204, 22.237], [4.308, 7.459, 17.952], [7.452, 4.069, 21.951], [5.7, 2.953, 22.241], [0.452, 9.319, 21.951], [9.202, 4.393, 23.766], [7.455, 0.288, 23.345], [7.451, 1.542, 21.763], [0.912, 5.602, 17.763], [0.453, 0.288, 23.345], [5.708, 9.641, 23.766], [2.203, 4.391, 23.768], [10.055, 1.147, 14.212], [2.173, 0.096, 20.164], [7.456, 9.322, 21.948], [7.386, 9.419, 18.83], [7.411, 0.853, 19.803], [6.116, 5.625, 19.495], [5.698, 1.585, 23.717], [3.706, 10.333, 18.063], [2.201, 6.833, 23.707], [0.373, 6.551, 19.491], [5.703, 6.836, 23.709], [3.952, 5.541, 23.337], [2.519, 0.635, 16.578], [3.95, 4.068, 21.949], [9.201, 9.64, 23.769], [9.205, 1.583, 23.717], [3.742, 6.518, 19.708], [7.628, 1.884, 18.089], [2.098, 3.957, 18.387], [2.2, 1.581, 23.72], [7.392, 3.926, 19.291], [5.7, 4.395, 23.763], [3.597, 1.259, 19.626], [8.898, 5.672, 19.233], [2.132, 7.911, 20.062], [2.201, 2.95, 22.244], [0.453, 6.792, 21.754], [3.953, 6.793, 21.754], [2.206, 9.639, 23.764], [3.893, 4.988, 18.144], [9.206, 6.834, 23.711], [0.352, 8.123, 18.153], [8.895, 2.833, 20.054], [0.453, 1.541, 21.762], [9.181, 0.955, 16.057], [3.118, 2.25, 17.655], [9.201, 2.953, 22.243], [9.734, 1.608, 17.894], [3.95, 1.542, 21.762], [5.706, 8.205, 22.235], [2.371, 2.86, 20.064], [3.955, 0.288, 23.344], [3.958, 9.321, 21.95], [9.464, 0.313, 19.481], [7.555, 7.304, 19.576], [0.453, 4.068, 21.952], [9.731, 9.688, 13.876], [9.353, 5.269, 16.536], [5.401, 6.077, 15.449], [8.418, 9.051, 16.533], [5.123, 8.685, 14.101], [4.667, 5.854, 13.117], [5.648, 5.818, 17.426], [1.943, 7.236, 16.243], [10.22, 7.335, 15.096], [6.346, 6.806, 13.605], [0.867, 0.268, 17.702], [3.059, 2.367, 13.477], [3.137, 9.278, 15.769], [7.61, 5.115, 13.337], [6.548, 2.785, 12.467], [6.386, 2.258, 15.781], [4.33, 9.384, 12.016], [7.884, 7.864, 14.269]]}, "structure_after_r2SCAN": {"cell_angstrom": [10.5, 10.5, 29.0], "elements": "O O O Si O Si O Si O O O Si Si O Si O Si O O Si O O O Si Si O O O Si Si O Si O Si O Si O Si O Si O O Si O Si O O O O Si O O O O O O O O O O Si O Si O Si O O O O O Si O O O O O Hf O Hf Hf Hf Hf O O O O Hf O O Hf O O Hf O O Hf O O Hf O O O Hf O O O O Hf O Hf Hf O O O Hf O Hf O Hf O Hf O O Hf O O O O O O O O O O Hf Hf O Hf O Hf O O Hf O O Sr O Sr O O Sn Sr O Sn O Sr O O O Sr Sr O", "tags": "000101100101110000010110110111000110101010011011010010101100001101010001111121112211212122222212221121112121221222111212111222212112112122122112111111111111111111", "positions_angstrom": [[5.747, 2.725, 7.575], [1.735, 3.892, 5.606], [0.318, 4.396, 7.752], [6.3, 3.036, 9.058], [6.294, 5.914, 7.435], [4.551, 9.399, 15.078], [0.681, 3.744, 10.225], [0.259, 4.372, 6.125], [9.318, 0.576, 5.344], [8.451, 8.368, 10.139], [5.131, 6.697, 5.339], [9.409, 7.969, 13.715], [0.5, 5.045, 9.257], [8.637, 2.691, 14.021], [8.843, 1.992, 6.004], [10.344, 5.91, 5.722], [7.461, 5.685, 8.537], [9.013, 8.357, 5.984], [1.593, 8.544, 7.708], [6.889, 7.961, 10.333], [6.5, 4.325, 5.384], [5.787, 8.959, 9.574], [0.388, 1.945, 12.322], [5.953, 2.95, 5.986], [1.746, 7.816, 9.173], [0.244, 2.881, 17.278], [3.918, 0.04, 8.571], [8.914, 3.449, 11.484], [9.737, 7.484, 10.639], [4.34, 8.982, 8.84], [9.634, 3.344, 5.514], [9.035, 6.769, 6.186], [1.346, 0.962, 8.377], [7.965, 3.599, 12.82], [5.749, 9.411, 16.197], [6.416, 5.857, 5.805], [0.557, 8.302, 10.143], [2.049, 9.017, 6.226], [6.622, 1.712, 9.97], [10.226, 0.905, 8.408], [4.753, 3.419, 14.483], [4.352, 7.884, 7.678], [3.193, 3.701, 6.334], [1.714, 6.181, 9.098], [4.301, 4.93, 14.195], [0.735, 9.336, 5.368], [3.153, 8.403, 9.846], [2.716, 5.033, 14.384], [9.304, 1.963, 7.573], [5.634, 2.354, 11.198], [8.743, 6.346, 7.759], [9.842, 10.011, 7.681], [9.837, 5.976, 9.985], [4.4, 3.028, 5.421], [6.875, 6.437, 9.818], [3.531, 5.275, 6.815], [5.21, 3.598, 10.154], [4.3, 0.45, 14.608], [7.236, 1.981, 5.669], [2.794, 10.474, 6.333], [9.833, 9.723, 6.081], [7.792, 6.409, 5.231], [10.226, 2.606, 11.0], [4.434, 1.449, 11.697], [3.943, 6.858, 6.441], [9.903, 1.367, 9.942], [7.516, 4.09, 8.854], [9.698, 7.348, 12.231], [2.828, 7.73, 5.628], [3.059, 2.506, 7.456], [2.815, 0.906, 7.686], [6.371, 8.009, 11.823], [5.469, 7.645, 19.811], [5.338, -0.074, 19.502], [5.867, 2.447, 19.789], [9.294, 7.747, 19.863], [0.362, 5.201, 23.022], [1.288, 1.136, 14.81], [5.22, 8.896, 18.12], [0.504, 9.308, 19.257], [2.113, 7.866, 21.918], [7.361, 5.202, 23.022], [6.901, 3.981, 16.94], [1.954, 5.069, 19.613], [7.362, 6.454, 21.439], [7.084, 6.852, 17.252], [9.111, 7.865, 21.921], [4.188, 7.148, 17.644], [7.359, 3.73, 21.635], [5.608, 2.614, 21.924], [0.36, 8.981, 21.635], [9.11, 4.054, 23.45], [7.362, -0.05, 23.028], [7.359, 1.204, 21.447], [0.816, 5.313, 17.4], [0.361, -0.051, 23.029], [5.616, 9.303, 23.45], [2.111, 4.052, 23.452], [9.976, 1.027, 14.104], [2.083, -0.241, 19.921], [7.364, 8.983, 21.631], [7.254, 9.067, 18.58], [7.268, 0.488, 19.52], [6.023, 5.276, 19.177], [5.606, 1.246, 23.401], [3.566, 10.0, 17.805], [2.109, 6.494, 23.39], [0.256, 6.222, 19.136], [5.611, 6.497, 23.392], [3.86, 5.202, 23.02], [2.357, 0.321, 16.369], [3.858, 3.729, 21.632], [9.109, 9.301, 23.453], [9.113, 1.244, 23.401], [3.611, 6.206, 19.4], [7.483, 1.563, 17.828], [2.008, 3.636, 18.086], [2.108, 1.242, 23.403], [7.282, 3.581, 18.963], [5.608, 4.056, 23.446], [3.488, 0.923, 19.349], [8.796, 5.338, 18.9], [2.037, 7.586, 19.739], [2.109, 2.612, 21.927], [0.361, 6.454, 21.437], [3.861, 6.454, 21.437], [2.114, 9.3, 23.448], [3.774, 4.687, 17.793], [9.113, 6.495, 23.394], [0.248, 7.849, 17.846], [8.854, 2.515, 19.673], [0.361, 1.202, 21.445], [9.086, 0.746, 15.888], [3.047, 1.94, 17.344], [9.109, 2.614, 21.926], [9.622, 1.396, 17.764], [3.858, 1.203, 21.445], [5.614, 7.866, 21.918], [2.268, 2.53, 19.748], [3.863, -0.051, 23.028], [3.866, 8.982, 21.634], [9.319, -0.046, 19.212], [7.448, 6.956, 19.278], [0.361, 3.729, 21.635], [9.694, 9.595, 13.656], [9.185, 5.015, 16.131], [5.247, 5.936, 15.196], [8.517, 8.803, 16.473], [4.99, 8.387, 13.895], [4.846, 5.61, 12.79], [5.545, 5.504, 17.128], [1.946, 6.862, 15.889], [10.185, 7.225, 14.902], [6.31, 6.769, 13.468], [0.742, 0.024, 17.511], [2.823, 2.436, 13.412], [3.004, 9.022, 15.507], [7.693, 5.108, 13.357], [6.586, 2.797, 12.427], [6.296, 1.93, 15.534], [4.402, 9.595, 11.975], [7.83, 7.827, 14.179]]}, "run_times": ["melt and quench of 2 cells with the learned potential PET-MAD, 64 runs (162 atoms): 2,131 to 4,715 s each on 4 vCPUs (AMD EPYC, Intel Xeon).", "r²SCAN relaxation, 127 runs (162 atoms): 116 to 2,075 s each on 16 vCPUs (AMD EPYC, Intel Xeon).", "HSE06 single point, 3 runs (162 atoms): 518 to 958 s each on 16 vCPUs (AMD EPYC)."]}